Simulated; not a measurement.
{"material": "AlN with B on 4.17% of the cation sites and Lu on 4.17% of the cation sites, stress-free", "series": ["AlN with 2 B on cation sites and 2 X on cation sites, in a cell of 48 formula units, stress-free: the element X changes", "AlN with 2 X on cation sites and 2 Lu on cation sites, in a cell of 48 formula units, stress-free: the element X changes", "AlN with n B on cation sites and n Lu on cation sites, in a cell of 48 formula units, stress-free: the number n changes"], "method": "Plane-wave PAW DFT in our DFT code, with static nuclei, in a neutral periodic cell of 48 formula units, Al44B2Lu2N48. Structures were searched with the learned potential PET-MAD, which also proposed the steps, and relaxed on r²SCAN+rVV10's forces at the k-point (¼, ¼, ¼). Values in r²SCAN, PBEsol and LDA are each relaxed again in that functional, on its own lattice, and HSE06's are single points on the r²SCAN+rVV10 structures. Energies, gaps and charges are taken on four k-points that include Γ, after a search for lower electronic states, which also tries spin in the main method, and in the others if the gap is narrow. A gap is between the last filled and the first empty level there, a defect's included. The smooth cutoff is centred at 570 eV, or 510 eV in HSE06. The cell's size and c/a are free, and it keeps its hexagonal or cubic shape. The cations are in one fixed quasi-random arrangement. Coordinations are Hoppe's effective ones, with their weighted bond lengths. The layered structure is the wurtzite's own cell, relaxed with each column's mean buckling held at zero, so it needn't be a minimum. Rock salt and zinc blende have a quasi-random arrangement of their own. Two cells' levels are lined up by the mean electrostatic potential at their N atoms. There is no vibrational, surface or interface energy.", "known_errors": ["The checks against measurements give mean differences, for r²SCAN+rVV10 unless another method is named. Our marks were set beforehand. A value's is in brackets, and changes between compositions or stresses have to be within 50% of their size, with 80% going the right way.", "The lattice constant a, against AlScN and GaScN films: 0.8% off on 13 values (mark 1%); the changes are 31% off; 9 of 9 go the right way. This met our marks.", "The ratio c/a, against AlScN, AlBN, GaScN and ZnMgO films: 0.9% off on 20 values (mark 1.5%); the changes are 33% off; 12 of 12 go the right way. This met our marks.", "The HSE06 gap, against AlScN, AlBN, AlYN and ZnMgO films: 12% off on 13 values (mark 10%); the changes are 39% off; 7 of 8 go the right way. This missed our marks.", "The dopant's share past which rock salt is lower than wurtzite, against where it first appears in films: 33% off on 4 values (mark 25%). This missed our marks. It's 49% against 35 to 40% in AlScN, 37% against 58% in ZnMgO, and 19% against 30% in AlCrN.", "Other dopants weren't checked, nor the effects of vacancies or strain.", "VASP's r²SCAN+rVV10 differs by 1% on 7 energies (of 339 meV per formula unit on average).", "In undoped crystals, on 33 energies (of 350 meV per formula unit on average), the differences from the RPA are 3% for r²SCAN+rVV10, 5% for r²SCAN, 9% for PBEsol, 6% for LDA and 4% for HSE06.", "A doped cell's stress-free phases are searched twice, the second time harder. So a lower form may remain.", "Another quasi-random arrangement of the dopants changed 36 energies between phases by 5% on average, and 27 meV per formula unit at most."], "energy_over_the_wurtzite_phase_meV_per_formula_unit": {"layered hexagonal (held flat)": {"r²SCAN+rVV10": 252.6, "r²SCAN": 261.4, "PBEsol": 218.7, "LDA": 217.7, "HSE06": 252.9, "methods_agree_on_the_sign": "yes"}, "rock salt": {"r²SCAN+rVV10": 339.5, "r²SCAN": 377.0, "PBEsol": 253.6, "LDA": 244.4, "HSE06": 334.0, "methods_agree_on_the_sign": "yes"}, "zinc blende": {"r²SCAN+rVV10": 53.7, "r²SCAN": 54.1, "PBEsol": 50.3, "LDA": 50.7, "HSE06": 58.6, "methods_agree_on_the_sign": "yes"}}, "lowest_of_these": {"r²SCAN+rVV10": "wurtzite", "r²SCAN": "wurtzite", "PBEsol": "wurtzite", "LDA": "wurtzite", "HSE06": "wurtzite"}, "changes": {"from": "AlN, stress-free", "the layered hexagonal (held flat) phase's energy over the wurtzite phase's, in meV per formula unit": {"r²SCAN+rVV10": 35.2, "r²SCAN": 34.0, "PBEsol": 34.0, "LDA": 36.5, "HSE06": 37.0, "methods_agree_on_the_sign": "yes"}, "the rock salt phase's energy over the wurtzite phase's, in meV per formula unit": {"r²SCAN+rVV10": 38.6, "r²SCAN": 34.8, "PBEsol": 44.9, "LDA": 50.4, "HSE06": 43.6, "methods_agree_on_the_sign": "yes"}, "the zinc blende phase's energy over the wurtzite phase's, in meV per formula unit": {"r²SCAN+rVV10": 5.8, "r²SCAN": 5.8, "PBEsol": 5.8, "LDA": 5.6, "HSE06": 6.3, "methods_agree_on_the_sign": "yes"}, "the wurtzite phase's gap, in eV": {"r²SCAN+rVV10": -0.16, "r²SCAN": -0.16, "PBEsol": -0.12, "LDA": -0.14, "HSE06": -0.15, "methods_agree_on_the_sign": "yes"}, "the wurtzite phase's last filled and first empty levels, in eV": {"HSE06": [0.03, -0.11]}}, "phases": {"wurtzite": {"search": "PET-MAD relaxed 51 starts, of which 51 kept this phase, and r²SCAN+rVV10 refined 2.", "r²SCAN+rVV10": {"a_A": 3.107, "c_A": 4.968, "c_over_a": 1.599, "mean_u": 0.3817, "least_and_most_buckling_of_a_column_A": [0.43, 0.75], "volume_per_cation_site_A3": 20.76, "by_element": {"Al": {"coordination": 4.0, "bond_A": 1.89, "bader_charge_e": 2.5}, "B": {"coordination": 3.9, "bond_A": 1.668, "bader_charge_e": 2.18}, "Lu": {"coordination": 4.0, "bond_A": 2.121, "bader_charge_e": 1.92}, "N": {"coordination": 3.8, "bond_A": 1.877, "bader_charge_e": -2.46}}}, "r²SCAN": {"a_A": 3.11, "c_A": 4.975}, "PBEsol": {"a_A": 3.115, "c_A": 4.976}, "LDA": {"a_A": 3.09, "c_A": 4.937}, "gap_eV": {"r²SCAN+rVV10": 4.73, "r²SCAN": 4.74, "PBEsol": 3.99, "LDA": 4.28, "HSE06": 5.48}}, "layered hexagonal (held flat)": {"r²SCAN+rVV10": {"a_A": 3.276, "c_A": 4.233, "c_over_a": 1.292, "mean_u": 0.5, "least_and_most_buckling_of_a_column_A": [0.0, 0.0], "volume_per_cation_site_A3": 19.67, "by_element": {"Al": {"coordination": 4.5, "bond_A": 1.939, "bader_charge_e": 2.52}, "B": {"coordination": 3.0, "bond_A": 1.594, "bader_charge_e": 2.21}, "Lu": {"coordination": 4.8, "bond_A": 2.132, "bader_charge_e": 1.91}, "N": {"coordination": 4.1, "bond_A": 1.909, "bader_charge_e": -2.48}}}, "r²SCAN": {"a_A": 3.279, "c_A": 4.244}, "PBEsol": {"a_A": 3.288, "c_A": 4.232}, "LDA": {"a_A": 3.264, "c_A": 4.187}, "gap_eV": {"r²SCAN+rVV10": 3.38, "r²SCAN": 3.41, "PBEsol": 2.76, "LDA": 2.97, "HSE06": 4.12}, "last_filled_and_first_empty_levels'_shifts_from_the_wurtzite_phase_eV": {"HSE06": [1.38, 0.01]}}, "rock salt": {"search": "PET-MAD relaxed 67 starts, of which 66 kept this phase, and r²SCAN+rVV10 refined 2.", "r²SCAN+rVV10": {"a_A": 4.081, "volume_per_cation_site_A3": 17.0, "by_element": {"Al": {"coordination": 5.8, "bond_A": 2.023, "bader_charge_e": 2.54}, "Lu": {"coordination": 6.0, "bond_A": 2.186, "bader_charge_e": 1.95}, "B": {"coordination": 3.0, "bond_A": 1.492, "bader_charge_e": 2.26}, "N": {"coordination": 5.3, "bond_A": 1.97, "bader_charge_e": -2.5}}}, "r²SCAN": {"a_A": 4.087}, "PBEsol": {"a_A": 4.09}, "LDA": {"a_A": 4.055}, "gap_eV": {"r²SCAN+rVV10": 3.81, "r²SCAN": 3.85, "PBEsol": 3.15, "LDA": 3.12, "HSE06": 4.59}, "last_filled_and_first_empty_levels'_shifts_from_the_wurtzite_phase_eV": {"HSE06": [0.95, 0.07]}}, "zinc blende": {"search": "PET-MAD relaxed 51 starts, of which 51 kept this phase, and r²SCAN+rVV10 refined 2.", "r²SCAN+rVV10": {"a_A": 4.367, "volume_per_cation_site_A3": 20.81, "by_element": {"Al": {"coordination": 4.0, "bond_A": 1.892, "bader_charge_e": 2.49}, "Lu": {"coordination": 4.0, "bond_A": 2.119, "bader_charge_e": 1.9}, "B": {"coordination": 3.9, "bond_A": 1.675, "bader_charge_e": 2.15}, "N": {"coordination": 3.9, "bond_A": 1.88, "bader_charge_e": -2.45}}}, "r²SCAN": {"a_A": 4.372}, "PBEsol": {"a_A": 4.376}, "LDA": {"a_A": 4.341}, "gap_eV": {"r²SCAN+rVV10": 3.57, "r²SCAN": 3.61, "PBEsol": 2.91, "LDA": 2.95, "HSE06": 4.27}, "last_filled_and_first_empty_levels'_shifts_from_the_wurtzite_phase_eV": {"HSE06": [0.07, -1.14]}}}, "r²SCAN+rVV10_structure_of_the_wurtzite_phase": {"cell_A": [[9.32, 0.0, 0.0], [0.0, 10.762, 0.0], [0.0, 0.0, 9.936]], "fractional_positions": {"Al": "0.0016 0.9995 0.9996; 0.1675 0.2472 0.0002; 0.0017 0.1656 0.2506; 0.1645 0.4145 0.2454; 0.0026 0.0004 0.5009; 0.1642 0.2416 0.5001; 0.9995 0.1657 0.7502; 0.1692 0.4136 0.7568; 0.9996 0.5004 0.0004; 0.1660 0.7523 0.0001; 0.0040 0.6689 0.2502; 0.1705 0.9199 0.2540; 0.9984 0.4991 0.4989; 0.1706 0.7589 0.4996; 0.0023 0.6661 0.7498; 0.1701 0.9179 0.7436; 0.3326 0.0012 0.9985; 0.4988 0.2477 0.9940; 0.3322 0.1631 0.2539; 0.5016 0.4068 0.2438; 0.5026 0.2446 0.5038; 0.3341 0.1705 0.7441; 0.3360 0.4985 0.9942; 0.4970 0.7559 0.9963; 0.3301 0.6719 0.2445; 0.4925 0.9239 0.2540; 0.4951 0.7606 0.5057; 0.3365 0.6647 0.7575; 0.4979 0.9217 0.7448; 0.6659 0.0004 0.9999; 0.8347 0.2492 0.0005; 0.6661 0.1658 0.2492; 0.8337 0.4115 0.2493; 0.6639 0.0019 0.5004; 0.8334 0.2498 0.4993; 0.6656 0.1723 0.7509; 0.8313 0.4146 0.7497; 0.6665 0.4936 0.9889; 0.8371 0.7518 0.9958; 0.8366 0.9196 0.2499; 0.6646 0.4945 0.5096; 0.8339 0.7497 0.5066; 0.6617 0.6638 0.7509; 0.8319 0.9181 0.7504", "B": "0.3341 0.0040 0.5047; 0.4977 0.4150 0.7612", "Lu": "0.3370 0.4987 0.5017; 0.6649 0.6629 0.2456", "N": "0.0035 0.0010 0.1918; 0.1683 0.2478 0.1909; 0.9970 0.1639 0.4407; 0.1517 0.4043 0.4338; 0.9998 0.9989 0.6907; 0.1650 0.2502 0.6903; 0.0005 0.1657 0.9407; 0.1657 0.4147 0.9462; 0.9979 0.5013 0.1912; 0.1652 0.7540 0.1906; 0.0027 0.6695 0.4426; 0.1836 0.9301 0.4485; 0.0022 0.4992 0.6906; 0.1708 0.7476 0.6903; 0.0024 0.6660 0.9393; 0.1682 0.9174 0.9356; 0.3303 0.0029 0.1872; 0.4962 0.2428 0.1859; 0.3345 0.1497 0.4495; 0.5171 0.4029 0.4303; 0.3342 0.0043 0.6702; 0.4996 0.2680 0.6974; 0.3322 0.1652 0.9346; 0.5005 0.4124 0.9237; 0.3361 0.4997 0.1916; 0.4840 0.7643 0.1834; 0.3347 0.6849 0.4328; 0.4830 0.9307 0.4488; 0.3514 0.4903 0.7186; 0.4973 0.7527 0.6958; 0.3323 0.6676 0.9452; 0.4987 0.9213 0.9351; 0.6656 0.9987 0.1926; 0.8356 0.2460 0.1914; 0.6683 0.1654 0.4407; 0.8313 0.4184 0.4423; 0.6660 0.0043 0.6905; 0.8340 0.2496 0.6897; 0.6681 0.1669 0.9410; 0.8372 0.4147 0.9378; 0.6665 0.4768 0.1757; 0.8503 0.7590 0.1839; 0.6622 0.6665 0.4634; 0.8327 0.9152 0.4424; 0.6478 0.4896 0.7029; 0.8326 0.7485 0.6967; 0.6656 0.6666 0.9458; 0.8331 0.9187 0.9402"}}, "run_times": ["one phase's search with PET-MAD, and its r²SCAN+rVV10 relaxations in our DFT code, 6 runs (96 atoms): 118 to 302 s each on 8 vCPUs (AMD EPYC 9755, Intel Xeon, Intel Xeon 6975P-C).", "one route's r²SCAN+rVV10 relaxations and elastic bands in our DFT code, with starts and steps from PET-MAD (96 atoms): 632 s on 8 vCPUs (AMD EPYC 9755).", "r²SCAN+rVV10 single points in our DFT code, with a search for lower electronic states and Bader charges (96 atoms): 367 s on 8 vCPUs (AMD EPYC 9755).", "the phases, bands and saddle relaxed again in r²SCAN, in our DFT code, with steps from PET-MAD (96 atoms): 477 s on 8 vCPUs (AMD EPYC 9755).", "r²SCAN single points in our DFT code, with a search for lower electronic states (96 atoms): 120 s on 8 vCPUs (AMD EPYC 9755).", "the phases, bands and saddle relaxed again in PBEsol, in our DFT code, with steps from PET-MAD (96 atoms): 455 s on 8 vCPUs (AMD EPYC 9755).", "PBEsol single points in our DFT code, with a search for lower electronic states (96 atoms): 54 s on 8 vCPUs (AMD EPYC 9755).", "the phases, bands and saddle relaxed again in LDA, in our DFT code, with steps from PET-MAD (96 atoms): 313 s on 8 vCPUs (AMD EPYC 9755).", "LDA single points in our DFT code, with a search for lower electronic states (96 atoms): 55 s on 8 vCPUs (AMD EPYC 9755).", "HSE06 single points in our DFT code, with a search for lower electronic states (96 atoms): 33 s on one H100."]}